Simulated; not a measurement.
{"formula": "Ba2MoO4", "space_group": "Immm", "property": "magnetic moments under pressure", "method": {"name": "r²SCAN+U (U = 2.7 eV on Mo), from cells of slightly less and more volume with the shape and atoms relaxed, at 0 K", "program": "dft", "known_error": "In our tests of r²SCAN on three strongly magnetic metals, the net moment's fall with pressure was within 12% of the measured one in two of them, but three times too small in YFe₂, and in 29 crystals whose d ln m/d ln V was 1 or more, another meta-GGA found no magnetic order in half, and typically differed by a factor of two in the rest."}, "notes": ["The remaining notes are on the crystal's structure and ground state.", "r²SCAN+U can choose the wrong magnetic order, or give one to a crystal that really has none.", "With a U, an order of the d orbitals can distort a crystal far more than it really does."], "caution": "Some of these results are doubtful; see the notes after them.", "structure": {"cell": {"a": 3.971, "b": 4.116, "c": 13.548}, "sites": [["Ba", "4i", 0, 0, 0.3523], ["Mo", "2a", 0, 0, 0], ["O", "2b", 0, 0.5, 0.5], ["O", "2d", 0.5, 0, 0.5], ["O", "4i", 0, 0, 0.155]], "relaxed_in": "r²SCAN+U (U = 2.7 eV on Mo)", "starting_structure": "a calculated one, made by putting other elements into a structure from the Materials Project or the Crystallography Open Database and relaxing it with the learned potential PET-OMat"}, "values": {"log_moment_slope_with_log_volume": null, "hydrostatic_bulk_modulus_GPa": null}, "ground_state": {"method": "r²SCAN+U", "program": "dft", "energy_above_hull_meV_per_atom": 14, "magnetic_order": "antiferromagnetic", "kind_of_order_is_decided_in_this_method": false}, "notes_on_the_results": {"notes": ["Under pressure the cell's shape doesn't follow smoothly, so the numbers that follow may be far off, and don't count as results. With 2% less and more volume (steps of 0.02 in ln V), and the shape and atoms relaxed, in the same magnetic order, the pressure changes by +2.60 and −2.05 GPa, which is a bulk modulus of 116 GPa. Each 1% of volume changes a by 0.26%, b by 0.34% and c by 0.41%. The integral of the spin density's size, which is 0.31 μB per atom, changes by −0.97% when squeezed and by −0.15% when stretched. Those make no single slope, as where the spin state changes. The squeezed side alone gives a d ln m/d ln V of 0.49 and the stretched side −0.08, and neither counts as a result.", "The remaining notes are on the crystal's structure and ground state.", "The crystal's relaxation began in space group I4/mmm with 7 atoms in the primitive cell, and didn't keep that symmetry.", "The crystal lies 14 meV per atom above another structure of this formula, one from Alexandria in space group Immm too but with its atoms arranged differently.", "The magnetic order is undecided, since the states that were compared may fill their orbitals differently.", "Against the structure on which the magnetic orders were first compared, the lowest one's relaxation strains the crystal by up to 1.9%.", "The crystal comes out as a metal with its U, which suits insulators: a U favours moments, and an order of charges or orbitals that would open a gap can be missed."]}, "run_times": {"this_property": ["r²SCAN+U relaxation in a fixed cell, 9 runs (14 atoms, 432 k-points, spin-polarised): from 19 s (1 step) to 96 s (4 steps) on 16 vCPUs (AMD EPYC), summing to 6.7 min."]}}